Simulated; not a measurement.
{"formula": "BeO", "space_group": "P6_3mc", "property": "sound speeds, the Debye temperature, and rough estimates of the thermal conductivity", "method": {"name": "Christoffel's equation for sound, starting from the crystal as relaxed in r²SCAN+D4", "program": "dft", "run_in": "r²SCAN+D4", "by_quantity": ["Debye temperature, longitudinal speed of sound, transverse speed of sound: r²SCAN+D4, from the elastic constants"], "in_general": "The elastic constants, from strained cells in the ground state's own method, give the speeds and the Debye temperature. Cahill's model gives the conductivity of a glass, and Slack's formula a rough one for the crystal, with no scattering calculated and the anharmonicity guessed from Poisson's ratio. In our test on 51 measured crystals, with r²SCAN's elastic constants, Slack's was typically off by a factor of 2.6, either way. The ground state's own program gives the stresses. Our own scripts fit the elastic constants to them, and apply the published formulas."}, "values": {"longitudinal_sound_speed_of_a_polycrystal_in_km/s": 12.18, "shear_sound_speed_of_a_polycrystal_in_km/s": 7.45, "Debye_mean_of_the_sound_speeds_in_km/s": 8.21, "highest_sound_speed_in_any_direction_in_km/s": 12.91, "lowest_sound_speed_in_any_direction_in_km/s": 7.03, "acoustic_impedance_of_a_polycrystal_in_MRayl": 37.3, "Debye_temperature_from_the_elastic_constants_in_K": 1291, "least_lattice_thermal_conductivity_at_300_K_by_Cahill's_model_in_W/(m_K)": 1.96, "lattice_thermal_conductivity_at_300_K_by_Slack's_formula_in_W/(m_K)": 133.1}, "structure": {"cell": {"a": 2.683, "c": 4.358}, "sites": [["Be", "2b", "1/3", "2/3", 0], ["O", "2b", "1/3", "2/3", 0.3776]], "relaxed_in": "r²SCAN+D4", "starting_structure": "a measured one from the Crystallography Open Database"}, "notes_on_the_results": {"notes": ["Sound, from the elastic constants by the DFT code's r²SCAN+D4: in a polycrystal 12.18 km/s lengthwise and 7.45 in shear, from a bulk modulus of 228 GPa, a shear modulus of 170 GPa and a density of 3.06 g/cm³. Its acoustic impedance is 37.3 MRayl.", "The three waves' speeds in km/s are 12.38, 7.48 and 7.03 along a; 12.91, 7.03 and 7.03 along c. Over all directions they range from 7.03 to 12.91.", "Debye temperature: 1291 K, from a mean speed of 8.21 km/s, which is over the single crystal's directions and weights the slowest waves most.", "Cahill's model gives 1.96 W/(m K) at 300 K for the conductivity that its lattice would have as a glass, which is roughly the least that it could have.", "Slack's formula gives 130 W/(m K) at 300 K, for 4 atoms in the primitive cell and a Grüneisen parameter of 1.29, which is only guessed from Poisson's ratio, 0.20. No scattering of phonons was calculated.", "A scan of these strained cells with the program dftd4 found no sharp step in D4."]}, "run_times": {"this_calculation": ["r²SCAN+D4 relaxation in a fixed cell for the elastic constants, 5 runs (4 atoms, 847 k-points): from 3 s (3 steps) to 18 s (4 steps) on 4 vCPUs (Intel Xeon), summing to 45 s.", "dftd4, D4 dispersion coefficients under strain (4 atoms): 2 s on 4 vCPUs (AMD EPYC).", "Together these used 3.1 vCPU-minutes."]}}